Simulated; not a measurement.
{"formula": "Cu2CdSiTeS3", "space_group": "Cm", "property": "relaxed structure and formation energy", "method": {"name": "r²SCAN", "program": "dft", "known_error": "On compounds other than oxides and halides in our tests, it missed measured formation enthalpies by 0.06 eV per atom and volumes by 1.6% on average. Its competing phases and elements may have used any of our builds. Put on one zero, their energies agreed within 0.13 meV per atom in nine of ten, but about one magnetic run in fifty ended in another state."}, "notes": ["A learned potential took the relaxation's first steps, and DFT finished it. No distortion of lower symmetry was looked for, except any that an order of spins or orbitals brings, so the crystal may be unstable against one.", "The values with spin–orbit coupling rest on a further run, with no atom moved. All the others leave it out.", "The hull is built from a list of measured and predicted phases of these elements, in the same method. Most of those were relaxed by a learned potential and then loosely by DFT, which in a few left the potential's cell as it was.", "In our tests the cohesive energies of 22 transition metals missed by 0.4 eV per atom on average, and a compound carries its elements' errors in proportion.", "A label such as S1 counts that element's sites, in the structure's order.", "The formation energy is relative to fcc Cu, hcp Cd, diamond Si, trigonal Te and orthorhombic S₈.", "Our list of phases has no other structure of this formula, so none was compared.", "r²SCAN puts Cu's and Ag's filled d levels too high, so such a compound's gap is typically 0.6 to 1.1 eV too narrow, and can close."], "structure": {"cell": {"a": 7.997, "b": 7.938, "c": 6.551, "beta": 125.76}, "sites": [["Cu", "4b", 0, 0.2243, 0], ["Cd", "2a", 0.4897, 0, 0.4568], ["Si", "2a", 0.9613, 0, 0.4619], ["Te", "2a", 0.3454, 0, 0.7517], ["S", "2a", 0.8821, 0, 0.7249], ["S", "4b", 0.3495, 0.2834, 0.2149]], "relaxed_in": "r²SCAN", "before_relaxation": {"source": "a calculated one from the Open Quantum Materials Database", "space_group": "Cm", "cell": {"a": 8.019, "b": 7.936, "c": 6.618, "beta": 125.48}, "sites": [["Cu", "4b", 0, 0.2251, 0], ["Cd", "2a", 0.4946, 0, 0.4589], ["Si", "2a", 0.9625, 0, 0.4603], ["Te", "2a", 0.3469, 0, 0.7492], ["S", "2a", 0.8858, 0, 0.7256], ["S", "4b", 0.3493, 0.2826, 0.213]]}}, "values": {"formation_energy_eV_per_atom": -0.502, "energy_above_hull_meV_per_atom": 58, "cohesive_energy_eV_per_atom": 3.58, "band_gap_eV": 1.02, "gap_is_direct": false, "least_direct_gap_eV": 1.08, "density_g_per_cm3": 4.83, "volume_Å3_per_atom": 21.09, "magnetic_order": "none", "formation_energy_with_spin_orbit_eV_per_atom": -0.498, "band_gap_with_spin_orbit_eV": 1.02, "least_direct_gap_with_spin_orbit_eV": 1.05, "dimensions_of_bonding": 3, "is_polar": true, "nearest_neighbours_Å": {"Si–S": 2.16, "Cu–S": 2.31, "Si–Te": 2.49, "Cd–S": 2.55}, "neighbours": {"Cu": "3 S (1 at 2.31 and 2 at 2.33 Å) and 1 Te at 2.57 Å [CuS₃Te, with angles of 100 to 120°]", "Cd": "3 S (1 at 2.55 and 2 at 2.60 Å) and 1 Te at 2.77 Å [CdS₃Te tetrahedron, angles 103 to 120°]", "Si": "3 S at 2.16 Å and 1 Te at 2.49 Å [SiS₃Te tetrahedron, angles 101 to 114°]", "Te": "1 Si at 2.49 Å, 2 Cu at 2.57 Å and 1 Cd at 2.77 Å", "S1": "1 Si at 2.16 Å, 2 Cu at 2.31 Å and 1 Cd at 2.55 Å", "S2": "1 Si at 2.16 Å, 2 Cu at 2.33 Å and 1 Cd at 2.60 Å"}, "shortest_distances_of_other_pairs_Å": {"Cu–Cu": 3.56, "Cu–Si": 3.68, "Cu–Cd": 3.71, "Cd–Si": 3.75}, "lowest_mixture_of_other_formulas": [{"formula": "Cu5Si2S7", "space_group": "C2", "share_of_atoms": 0.636, "formation_energy_eV_per_atom": -0.55, "structure_is_by_analogy": true}, {"formula": "CdTe", "space_group": "F-43m", "share_of_atoms": 0.25, "formation_energy_eV_per_atom": -0.568, "structure_is_from": "the Materials Project"}, {"formula": "SiS2", "space_group": "Ibam", "share_of_atoms": 0.085, "formation_energy_eV_per_atom": -0.759, "structure_is_from": "the Materials Project"}, {"formula": "Cu4Si", "space_group": "P2_13", "share_of_atoms": 0.028, "formation_energy_eV_per_atom": -0.081, "structure_is_from": "our own calculations"}], "energy_above_that_mixture_meV_per_atom": 58}, "notes_on_the_results": {"notes": ["Through its 1 Te and 3 S, Cu shares corners with 4 Cu (Cu–S/Te–Cu 101 to 119°), 4 Cd and 4 Si. Through its 1 Te and 3 S, Cd shares corners with 8 Cu and 4 Si. Through its 1 Te and 3 S, Si shares corners with 8 Cu and 4 Cd.", "The Cu₅Si₂S₇ in the mixture lies 8 meV per atom below a measured form, which is in space group Cc (COD 2107232).", "No moments survive from a start with parallel spins.", "The band gap is indirect, from a point near k = (0.69, 0, −0.14) to Γ. The least direct gap lies at Γ. Here k is in the reciprocal axes of the conventional cell."]}, "run_times": {"relaxation_and_ground_state": ["The learned potential PET-MAD, first guess at the structure, which DFT may not use (8 atoms): 13 s on 4 vCPUs (AMD EPYC).", "r²SCAN single point, 3 runs (8 atoms): from 10 s (36 k-points) to 23 s (245 k-points) on 4 vCPUs (AMD EPYC), summing to 51 s.", "r²SCAN relaxation (8 atoms, 60 k-points, 6 steps): 23 s on 4 vCPUs (AMD EPYC).", "r²SCAN single point with band energies, 3 runs (8 atoms, 60 k-points): from 14 s (bands at 15 k-points) to 29 s (bands at 116 k-points) on 4 vCPUs (AMD EPYC), summing to 57 s.", "r²SCAN+SOC single point with band energies (8 atoms, 36 k-points, bands at 9 k-points): 28 s on 4 vCPUs (AMD EPYC).", "Together these used 11 vCPU-minutes."]}}